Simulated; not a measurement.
{"formula": "CaGeF6", "space_group": "Fm-3m", "property": "phonon spectrum", "method": {"name": "harmonic phonons by finite displacements in r²SCAN", "program": "Our DFT code for the forces and phonopy 4.13 for the interpolation, with our own scripts for the force constants and sums", "known_error": "In our tests of r²SCAN, 11 of 136 crystals with a measured structure had an imaginary mode, and in 7 crystals whose lowest mode was at 20i to 73i cm⁻¹, VASP's lay within 9 cm⁻¹ of it."}, "notes": ["The force constants are from frozen waves at 8 distinct wavevectors, on a superlattice that is at least 22 Å across.", "The LO–TO splitting is from Born charges and ε∞ found by perturbation theory in our DFT code with r²SCAN.", "The optical frequencies at Γ are without the shift of the longitudinal modes.", "The zone's boundary is listed only where a wave doubles the cell.", "The dispersion's lines are in the reciprocal axes of the conventional cell, and run from Γ up to the wave that doubles the primitive cell. A point with * is interpolated, which is least sure for the lowest branches, and can make a real mode imaginary. At ζ = 0 the longitudinal modes have their shift for that direction.", "A negative frequency is an imaginary one.", "The remaining notes are on the crystal's structure and ground state.", "The gap of a halide in r²SCAN is typically 25 to 35% too narrow, by our tests."], "caution": "Some of these results are doubtful; see the notes after them.", "values": {"has_imaginary_modes": true, "most_imaginary_frequency_cm-1": -36, "most_imaginary_at": "Γ", "highest_frequency_cm-1": 692, "optical_frequencies_at_gamma_cm-1": [-36, -36, -36, 191, 191, 191, 221, 221, 221, 305, 305, 305, 352, 352, 352, 500, 500, 608, 608, 608, 674], "highest_longitudinal_frequency_at_gamma_cm-1": 692, "frequencies_at_zone_boundary_cm-1": {"X": [-35, 47, 47, 77, 77, 81, 194, 197, 197, 217, 217, 217, 291, 291, 308, 365, 365, 394, 500, 577, 609, 609, 614, 668], "L": [37, 48, 48, 106, 106, 134, 185, 200, 200, 230, 230, 258, 298, 298, 315, 330, 330, 357, 502, 502, 607, 607, 677, 688]}, "dispersion_cm-1": {"(ζ, 0, 0)": {"ζ = 0": [-36, -36, -36, 0, 0, 0, 191, 191, 191, 221, 221, 295, 305, 305, 305, 352, 352, 358, 500, 500, 607, 607, 674, 692], "ζ = 1/4*": [-36, -18, -18, 20, 20, 76, 192, 192, 192, 221, 221, 285, 303, 303, 306, 354, 354, 354, 500, 506, 608, 608, 675, 687], "ζ = 1/2": [-35, 34, 34, 47, 47, 123, 193, 194, 194, 219, 219, 249, 298, 298, 307, 359, 359, 361, 500, 523, 608, 608, 670, 674], "ζ = 3/4*": [-35, 44, 44, 69, 69, 111, 194, 196, 196, 217, 217, 222, 293, 293, 308, 364, 364, 382, 500, 551, 609, 609, 640, 670], "ζ = 1": [-35, 47, 47, 77, 77, 81, 194, 197, 197, 217, 217, 217, 291, 291, 308, 365, 365, 394, 500, 577, 609, 609, 614, 668]}, "(ζ, ζ, 0)": {"ζ = 0": [-36, -36, -36, 0, 0, 0, 191, 191, 191, 221, 221, 295, 305, 305, 305, 352, 352, 358, 500, 500, 607, 607, 674, 692], "ζ = 1/4*": [-23, -11, 19, 28, 71, 82, 190, 193, 195, 222, 226, 280, 303, 303, 307, 340, 355, 357, 501, 503, 607, 608, 675, 688], "ζ = 1/2": [41, 45, 51, 53, 106, 126, 189, 195, 200, 218, 231, 253, 298, 299, 302, 330, 355, 370, 502, 514, 607, 610, 673, 676], "ζ = 3/4*": [18, 67, 70, 74, 84, 96, 194, 195, 198, 217, 222, 233, 292, 293, 303, 351, 362, 387, 501, 542, 608, 612, 646, 671], "ζ = 1": [-35, 47, 47, 77, 77, 81, 194, 197, 197, 217, 217, 217, 291, 291, 308, 365, 365, 394, 500, 577, 609, 609, 614, 668]}, "(ζ, ζ, ζ)": {"ζ = 0": [-36, -36, -36, 0, 0, 0, 191, 191, 191, 221, 221, 295, 305, 305, 305, 352, 352, 358, 500, 500, 607, 607, 674, 692], "ζ = 1/8*": [-30, -27, -27, 39, 39, 47, 190, 192, 192, 222, 222, 289, 304, 304, 308, 349, 349, 358, 501, 501, 607, 607, 675, 691], "ζ = 1/4": [1, 23, 23, 73, 73, 89, 188, 195, 195, 226, 226, 278, 301, 301, 312, 342, 342, 358, 501, 501, 607, 607, 676, 690], "ζ = 3/8*": [31, 43, 43, 97, 97, 121, 186, 199, 199, 229, 229, 265, 298, 298, 314, 334, 334, 357, 502, 502, 607, 607, 677, 689], "ζ = 1/2": [37, 48, 48, 106, 106, 134, 185, 200, 200, 230, 230, 258, 298, 298, 315, 330, 330, 357, 502, 502, 607, 607, 677, 688]}}, "density_of_states": {"bin_width_cm-1": 40, "percent_of_modes": [4, 12, 6, 1, 12, 10, 3, 13, 7, 5, 0, 0, 6, 2, 0, 9, 7, 1], "percent_imaginary": 1.8}, "mean_frequency_cm-1": null, "zero_point_energy_meV_per_atom": null, "vibrational_entropy_J_per_K_mol_atoms": null, "isochoric_heat_capacity_J_per_K_mol_atoms": null}, "structure": {"cell": {"a": 8.081}, "sites": [["Ca", "4a", 0, 0, 0], ["Ge", "4b", 0.5, 0.5, 0.5], ["F", "24e", 0.2776, 0, 0]], "relaxed_in": "r²SCAN", "starting_structure": "a calculated one from the Open Quantum Materials Database"}, "ground_state": {"method": "r²SCAN", "program": "our DFT code", "energy_above_hull_meV_per_atom": 7, "magnetic_order": "none"}, "notes_on_the_results": {"notes": ["There are imaginary modes at 3 of the 8 wavevectors that were calculated. The lowest calculated mode is 36i cm⁻¹ at Γ. It has 100% of its kinetic energy on F. F moves furthest. So the crystal would distort at 0 K, unless zero-point motion prevents it. Heat can make such a structure stable, which harmonic phonons can't show.", "The sums over the modes don't count as values, since they need every mode to be real. With every imaginary mode, which is 1.8% of all, taken as a real one of the same size, the sums over the zone give a mean frequency of 301 cm⁻¹, a zero-point energy of 56.0 meV per atom, and at 298 K an entropy of 26.1 and a heat capacity of 20.2 J/(K·mol of atoms). The lowest gap in the spectrum runs from 134 to 185 cm⁻¹.", "The remaining notes are on the crystal's structure and ground state.", "The crystal lies 7 meV per atom above another structure of this formula, one built by analogy with a form of CaSnF₆, in space group R-3."]}, "run_times": {"this_property": ["Our DFT code, r²SCAN single point, 32 runs: from 7 s (8 atoms, 4×4×4 k-mesh) to 51 s (32 atoms, 16 k-points) on 4 vCPUs (Intel Xeon), summing to 19 min.", "Our DFT code, r²SCAN DFPT permittivity and Born charges with their ground state (8 atoms, 4×4×4 k-mesh, further k-points of its own for the field's response): 13 s on 4 vCPUs (Intel Xeon).", "phonopy, phonon spectrum and thermal properties from given force constants (8 atoms): 2 s on 4 vCPUs (Intel Xeon).", "phonopy, phonon density of states from given force constants (8 atoms): 3 s on 4 vCPUs (Intel Xeon).", "phonopy, phonon dispersion from given force constants (8 atoms): 1 s on 4 vCPUs (Intel Xeon).", "Together these used 78 vCPU-minutes."]}}